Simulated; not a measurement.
{"formula": "Fe3Ge", "space_group": "Fm-3m", "property": "Bader charges", "method": {"name": "r²SCAN, with Bader's analysis of the density", "program": "our DFT code", "known_error": "In our tests on over 100 crystals, our DFT code's and VASP's mean charges of an element differed by 0.01 e in the median, and by about 0.3 e at most, in perchlorates, where our DFT code's match a calculation with all the electrons."}, "notes": ["Sites are numbered by element in the order of the structure's list, and are given only where an element's atoms differ by 0.05 e or more.", "A Bader charge is not an oxidation state: in a salt it's usually smaller, and in an alloy it also counts how the atoms share the space.", "Our own script averages the atoms' charges, and gives any maximum of the density on a bond between two like atoms of a non-metal or metalloid to those atoms.", "Electrons between the atoms, as in an electride, count as an atom's unless the density has a maximum there.", "The remaining notes are on the crystal's structure and ground state.", "A real form can lie above another if it is made at high pressure or temperature. DFT can also misrank two forms, as r²SCAN puts rutile above anatase, and hcp Co above bcc.", "r²SCAN puts the magnetic metals Cr, Fe and Co too low in energy beside many of their compounds, so one that has been made can seem unstable, most of all where that element is among its competing phases.", "r²SCAN can give a metal moments that are too large, or that the real one lacks, and can choose the wrong order."], "values": {"mean_charges_e": {"Fe": 0.11, "Ge": -0.33}, "charges_of_unlike_sites_e": {"Fe1": 0.16, "Fe2": 0.08}, "mean_basin_volumes_Å3": {"Fe": 11.1, "Ge": 14.2}}, "structure": {"cell": {"a": 5.753}, "sites": [["Fe", "4a", 0, 0, 0], ["Fe", "8c", 0.25, 0.25, 0.25], ["Ge", "4b", 0.5, 0.5, 0.5]], "relaxed_in": "r²SCAN", "starting_structure": "a calculated one from the Materials Project"}, "ground_state": {"method": "r²SCAN", "program": "our DFT code", "energy_above_hull_meV_per_atom": 65, "magnetic_order": "ferromagnetic"}, "notes_on_the_results": {"notes": ["The remaining notes are on the crystal's structure and ground state.", "The crystal lies 65 meV per atom above another structure of this formula, one from the Materials Project in space group Pm-3m."]}, "run_times": {"this_property": ["Our DFT code, r²SCAN single point with Bader charges (4 atoms, 16×16×16 k-mesh, spin-polarised): 23 s on 4 vCPUs (AMD EPYC)."]}}